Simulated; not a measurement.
{"formula": "Ga2TeSe2", "space_group": "Cc", "property": "refractive index and optical absorption", "method": {"name": "r²SCAN+rVV10 by independent particles, moved to HSE06's gap, without excitons, local fields, phonons or spin–orbit coupling", "program": "dft", "known_error": "In our tests on 54 crystals with direct gaps over 1.2 eV, it missed the refractive index measured below the gap by 3% on average, while Abbe numbers were about a quarter too high, and absorption near the edge was often only half the measured."}, "notes": ["If p, d or f levels of Te form a band edge, spin–orbit coupling mixes them, which can shrink the spread between polarisations.", "The onsets share the error of HSE06's gap. In our tests on 150 semiconductors to which it gave 1 to 4 eV, HSE06 missed the measured gap by 0.3 eV on average, and was up to about 1 eV too narrow in ionic ones.", "The remaining notes are on the crystal's structure and ground state.", "Without spin–orbit coupling, a narrow gap in r²SCAN+rVV10 of a compound of Sb, Te, Hg or Tl can be too wide as well as too narrow."], "caution": "The crystal's structure or ground state is in some doubt; see the notes after the results.", "values": {"refractive_index_at_long_wavelengths": 2.9, "electronic_permittivity": 8.38, "refractive_index_at_589_nm": 3.28, "refractive_index_at_589_nm_by_polarisation": {"at 23° from a": 3.17, "along b": 3.25, "at 53° from c": 3.42}, "birefringence_at_long_wavelengths": 0.188, "birefringence_at_589_nm": 0.255, "abbe_number": null, "onset_of_direct_absorption_at_1_per_μm_eV": 1.25, "onset_above_band_gap_eV": 0.12, "onset_of_direct_absorption_at_10_per_μm_eV": 2.32, "direct_absorption_at_589_nm_per_μm": 6.6, "efficiency_of_an_ideal_solar_cell_0.5_μm_thick_by_direct_absorption_percent": 27.8}, "structure": {"cell": {"a": 11.94, "b": 6.953, "c": 7.404, "beta": 119.95}, "sites": [["Ga", "4a", 0, 0.0702, 0], ["Ga", "4a", 0.1651, 0.4156, 0.4863], ["Te", "4a", 0.22, 0.0908, 0.6638], ["Se", "4a", 0.0307, 0.415, 0.1045], ["Se", "4a", 0.3675, 0.4009, 0.1174]], "relaxed_in": "r²SCAN+rVV10", "starting_structure": "a calculated one from the Open Quantum Materials Database"}, "ground_state": {"method": "r²SCAN+rVV10", "program": "dft", "energy_above_hull_meV_per_atom": 40, "magnetic_order": "none"}, "notes_on_the_results": {"notes": ["Every transition is moved up by 0.39 eV, which makes the least direct gap 1.15 eV, as in HSE06. The band gap in HSE06 is 1.13 eV, and without phonons nothing is absorbed between the two.", "The transition across r²SCAN+rVV10's least direct gap, at Γ, is allowed: its Kane energy 2|p|²/m is 2.05 eV, as a mean over polarisations.", "Some polarisation reaches 1 per μm at 1.17 eV, and at 1.76 eV all of them do, a spread of 0.59 eV. The first polarisation lies at 8° from c and the last at 20° from a, 88° apart.", "Up to 8 eV, the mean ε₂, smoothed by 0.1 eV, has a peak of 12 at 4.6 eV.", "Light of 589 nm lies above the direct gap, so the index there is the real part of a complex one, which we haven't tested and which can change fast with the wavelength. The mean index doesn't rise from 656 nm to 486, where it is 3.22 and 3.22, so it has no Abbe number.", "Sunlight (AM1.5G) offers 43.3 mA/cm² above the band gap of 1.13 eV, of which a film 500 nm thick on a mirror, with no reflection at its front, absorbs 36.2. With only the radiative loss of a perfect absorber with that gap, a film's efficiency would be 27.8%.", "The remaining notes are on the crystal's structure and ground state.", "The crystal lies 40 meV per atom above another structure of this formula, one from the Materials Project in space group I4_1md."]}, "run_times": {"this_property": ["HSE06 single point with band energies (10 atoms, 60 k-points, bands at 6 k-points): 40 s on 16 vCPUs (AMD EPYC).", "r²SCAN+rVV10 single point with independent-particle optics (10 atoms, 5×5×5 k-mesh, 123 bands, k·p interpolation between the k-points): 76 s on 4 vCPUs (AMD EPYC).", "r²SCAN+rVV10 single point with independent-particle optics (10 atoms, 5×5×5 k-mesh, 1 k-point for the optics, 16 empty bands): 50 s on 4 vCPUs (AMD EPYC).", "Together these used 19 vCPU-minutes."]}}